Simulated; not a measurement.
{"series": "Mo(C6H6)2* + O* → Mo(cyclo[CCHCHCHCHCH])(C6H6)* + OH* (C6H6 is benzene, C6H6) on Mo(110)", "what_changes": "the layer that covers the face", "about": "These values are gathered from the members' own records, and the series may have further members that aren't given here. A pair of members is compared in the methods that have both. The methods disagree on it if two put it in opposite orders, each by more than any stated margin, and it's otherwise too close to tell if one is within that margin. Signs are counted likewise. A percentage is null where the mean size is within the margin. Agreement between methods doesn't show that they're right.", "quantities": [{"quantity": "the top above the reactants, in eV", "methods_and_checks": ["Plane-wave PAW DFT. rev-vdW-DF2 made the structures and vibrations, from starts that learned potentials proposed, and r²SCAN+rVV10, optB88-vdW and RPBE are single points on those structures. optB88-vdW is close kin to rev-vdW-DF2, so their agreement shows little. RPBE has no dispersion, so it binds large fragments too weakly, to the slab and to each other. A star marks what is adsorbed. Energies are electronic, with no zero-point energy unless they say so. PET-MAD ran with D3 dispersion. A covered cell keeps its whole layer, and no barrier to getting through that is counted. Against 15 barriers of small molecules on Ru, Rh, Ir and NiAl, derived from measurements (three are those of functionals that match molecular beams, one of them RPBE), the mean absolute error was 0.41 eV (46% of the mean size) in rev-vdW-DF2, 0.50 (55%) in r²SCAN+rVV10, 0.35 (39%) in optB88-vdW and 0.16 (18%) in RPBE. On average rev-vdW-DF2 put the 7 from the gas 0.56 eV (77%) too low, the 5 splittings on the surface 0.29 eV (31%) too low and the 3 recombinations 0.28 eV (22%) too high. In rev-vdW-DF2, 29 differences between them of over 0.2 eV (0.87 on average) were 58% off, and 86% had the right sign. So rev-vdW-DF2 missed our pass mark (0.2 eV and 25%, with differences under 50% off and 85% right in sign). RPBE met it. Trends between faces are barely tested. No measured case had a halogen, a precursor or a large ligand, or was on Mo or a silicide. That check is of clean faces. Among spectators only two values were checked, water's binding among O on Ru and CO's barrier to burning among O on Rh (with 0.44 of a layer, against the measured 0.5), and the mean absolute error was 0.18 eV (20% of the mean size) in rev-vdW-DF2, 0.33 (37%) in r²SCAN+rVV10, 0.18 (21%) in optB88-vdW and 0.27 (30%) in RPBE. These are too few for a pass."], "members": [{"member": "none", "rev-vdW-DF2": 1.35, "r²SCAN+rVV10": 1.41, "optB88-vdW": 1.4, "RPBE": 1.45}, {"member": "O*, 8 in the cell, or 4.6 a nm²", "rev-vdW-DF2": 1.53, "r²SCAN+rVV10": 1.63, "optB88-vdW": 1.59, "RPBE": 1.6}, {"member": "O*, 16 in the cell, or 9.1 a nm²", "note": "Its own record lists doubts.", "rev-vdW-DF2": 1.56, "r²SCAN+rVV10": 1.76, "optB88-vdW": 1.48, "RPBE": 1.56}], "agreement": {"margin": 0.05, "all methods but RPBE": {"on_each_member's_sign": {"agree": 3, "disagree": 0}, "on_each_pair's_order": {"agree": 2, "disagree": 1}}, "all methods": {"on_each_member's_sign": {"agree": 3, "disagree": 0}, "on_each_pair's_order": {"agree": 2, "disagree": 1}}, "r²SCAN+rVV10 against rev-vdW-DF2": {"on_each_member's_sign": {"agree": 3, "disagree": 0}, "on_each_pair's_order": {"agree": 2, "disagree": 0, "too_close_to_tell": 1}, "mean_difference": 0.12, "mean_absolute_difference_as_percent_of_the_mean_size": 8.1, "mean_absolute_difference_in_changes_between_members_as_percent_of_their_mean_size": 66.7}, "optB88-vdW against rev-vdW-DF2": {"on_each_member's_sign": {"agree": 3, "disagree": 0}, "on_each_pair's_order": {"agree": 2, "disagree": 0, "too_close_to_tell": 1}, "mean_difference": 0.01, "mean_absolute_difference_as_percent_of_the_mean_size": 4.3, "mean_absolute_difference_in_changes_between_members_as_percent_of_their_mean_size": 66.7}, "RPBE against rev-vdW-DF2": {"on_each_member's_sign": {"agree": 3, "disagree": 0}, "on_each_pair's_order": {"agree": 2, "disagree": 0, "too_close_to_tell": 1}, "mean_difference": 0.0567, "mean_absolute_difference_as_percent_of_the_mean_size": 3.8, "mean_absolute_difference_in_changes_between_members_as_percent_of_their_mean_size": 47.6}}}]}